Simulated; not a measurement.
{"formula": "Ti3Ta4Nb4", "space_group": "C2/m", "property": "plasma frequency and Fermi velocity", "method": {"name": "r²SCAN", "program": "The DFT code and BoltzTraP2 26.3.1", "known_error": "In our tests on 28 metals, its plasma frequencies missed the measured ones by 13% in the median and were mostly too high, most of all in the magnets Fe and FeSn, at 1.7 and 2.6 times the measured."}, "notes": ["BoltzTraP2 interpolated the bands from 17015 irreducible k-points. The sums over the Fermi surface are at 300 K, without spin–orbit coupling. The plasma frequency is Drude's, unscreened. All electrons are taken to have one mean free path λ, which isn't calculated. Correlations that make electrons heavier are left out."], "structure": {"cell": {"a": 29.55, "b": 4.647, "c": 2.853, "beta": 93.62}, "sites": [["Ti", "2a", 0, 0, 0], ["Ti", "4i", 0.364, 0, 0.8769], ["Ta", "4i", 0.0909, 0, 0.6855], ["Ta", "4i", 0.2729, 0, 0.2068], ["Nb", "4i", 0.1816, 0, 0.4646], ["Nb", "4i", 0.4552, 0, 0.6114]], "relaxed_in": "r²SCAN", "starting_structure": "a calculated one from the Alexandria database"}, "values": {"plasma_frequency_eV": 4.59, "rms_fermi_velocity_1e5_m_per_s": 3.08, "resistivity_times_mean_free_path_1e-16_ohm_m2": 7.92, "lowest_plasma_frequency_eV": 4.04, "highest_plasma_frequency_eV": 5.26, "resistivity_times_mean_free_path_along_best_axis_1e-16_ohm_m2": 6.24, "resistivity_times_mean_free_path_along_worst_axis_1e-16_ohm_m2": 10.2}, "ground_state": {"method": "r²SCAN", "program": "dft", "energy_above_hull_meV_per_atom": 31, "magnetic_order": "none"}, "notes_on_the_results": {"notes": ["The plasma frequency is 5.26 eV at 2° from the normal to the ab plane, 4.40 along b and 4.04 at 2° from a, with a root mean square of 4.59. On their own k-mesh, these sums have 1.51 states per eV and atom at the Fermi level.", "The resistivity times λ is 6.24 × 10⁻¹⁶ Ω m² at 2° from the normal to the ab plane, 8.29 along b and 10.2 at 2° from a, with a harmonic mean of 7.92."]}, "run_times": {"this_property": ["r²SCAN single point with band energies, 29 runs (11 atoms, 240 k-points): from 16 s (bands at 111 k-points) to 54 s (bands at 1,215 k-points) on 16 vCPUs (AMD EPYC), summing to 17 min.", "BoltzTraP2, band interpolation and Boltzmann transport, 4 runs (11 atoms): from 5 s (13 bands, 111 irreducible k-points) to 37 s (14 bands, 2,249 irreducible k-points) on 4 vCPUs (AMD EPYC), summing to 55 s.", "BoltzTraP2, band interpolation and Boltzmann transport, 2 runs (11 atoms, 14 bands): 2.3 min (6,401 irreducible k-points) and 17 min (17,015 irreducible k-points) on 32 vCPUs (AMD EPYC).", "Together these used 15 vCPU-hours."]}}